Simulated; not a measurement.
{"formula": "Ti5Si4", "space_group": "Pnma", "property": "Bader charges", "method": {"name": "r²SCAN, with Bader's analysis of the density", "program": "our DFT code", "known_error": "In our tests on over 100 crystals, our DFT code's and VASP's mean charges of an element differed by 0.01 e in the median, and by about 0.3 e at most, in perchlorates, where our DFT code's match a calculation with all the electrons."}, "notes": ["Sites are numbered by element in the order of the structure's list, and are given only where an element's atoms differ by 0.05 e or more.", "A Bader charge is not an oxidation state: in a salt it's usually smaller, and in an alloy it also counts how the atoms share the space.", "Our own script averages the atoms' charges, and gives any maximum of the density on a bond between two like atoms of a non-metal or metalloid to those atoms.", "Electrons between the atoms, as in an electride, count as an atom's unless the density has a maximum there."], "structure": {"cell": {"a": 6.488, "b": 12.639, "c": 6.62}, "sites": [["Ti", "4c", 0.1642, 0.25, 0.0039], ["Ti", "8d", 0.0018, 0.0958, 0.6768], ["Ti", "8d", 0.1595, 0.6261, 0.8271], ["Si", "4c", 0.0395, 0.25, 0.3926], ["Si", "4c", 0.2996, 0.25, 0.6426], ["Si", "8d", 0.1743, 0.0381, 0.0339]], "relaxed_in": "r²SCAN", "starting_structure": "a calculated one from the Materials Cloud three-dimensional crystals database, as copied in the data set Massive Atomic Diversity"}, "values": {"mean_charges_e": {"Ti": 1.23, "Si": -1.54}, "charges_of_unlike_sites_e": {"Ti1": 1.16, "Ti2": 1.3, "Ti3": 1.2, "Si1": -1.61, "Si2": -1.46, "Si3": -1.55}, "mean_basin_volumes_Å3": {"Ti": 10.7, "Si": 20.6}}, "ground_state": {"method": "r²SCAN", "program": "our DFT code", "energy_above_hull_meV_per_atom": 0, "magnetic_order": "none"}, "run_times": {"this_property": ["Our DFT code, r²SCAN single point with Bader charges (36 atoms, 180 k-points): 23 s on 16 vCPUs (AMD EPYC)."]}}